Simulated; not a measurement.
{"formula": "Sr3Sn5S12", "space_group": "Ia-3d", "property": "vacancy", "of": {"defect": "S vacancy", "charge": 0}, "method": {"name": "r²SCAN+rVV10 supercell, relaxed in a fixed cell", "program": "dft", "known_error": "In 25 pure metals the vacancy's energy was 0.3 eV from the measured one on average and up to 1.1 eV off; no alloy or metallic compound was checked, and of magnetic compounds only two oxides, whose O vacancies were 0.3 and 0.9 eV too high."}, "notes": ["It is in a supercell of 80 atoms that repeats every 13.9 Å.", "In the compound the chemical potential of S is at most its element's, and wherever it is lower, the vacancy costs less by as much.", "The values leave out spin–orbit coupling."], "structure": {"cell": {"a": 16.049}, "sites": [["Sr", "24c", 0.125, 0, 0.25], ["Sn", "16a", 0, 0, 0], ["Sn", "24d", 0.375, 0, 0.25], ["S", "96h", 0.0284, 0.0613, 0.6522]], "relaxed_in": "r²SCAN+rVV10", "starting_structure": "a calculated one from the Alexandria database"}, "values": {"formation_energy_with_its_atom_put_in_its_element_eV": 0.98, "element_as": "orthorhombic S₈ (space group Fddd)", "change_of_net_moment_muB": 0.0}, "ground_state": {"method": "r²SCAN+rVV10", "program": "dft", "energy_above_hull_meV_per_atom": 60, "magnetic_order": "none"}, "notes_on_the_results": {"notes": ["Relaxing moves the nearest atoms: 2 Sn by 0.14 to 0.38 Å inwards.", "The vacancy is set against the supercell relaxed without it, which lies 0.07 eV under the undistorted crystal. A learned potential (PET-OMat) gave DFT its first guess, and found no other low minimum by pushing the atoms around this vacancy. DFT also started from the undistorted crystal, and that gave the form that counts. Also relaxed: the same site from its first guess, 0.12 eV higher (its largest move is S's 0.58 Å).", "The remaining notes are on the crystal's structure and ground state.", "The ground state's Fermi level lies about 0.7 eV above a gap of about 0.9 eV, with 8 electrons between them for every 80 atoms."]}, "run_times": {"this_property": ["The learned potential PET-OMat, relaxations of a supercell with a vacancy (79 atoms, 1 defect position): 49 s on 16 vCPUs (AMD EPYC).", "r²SCAN+rVV10 relaxation in a fixed cell, 3 runs (2×2×2 k-mesh): from 57 s (80 atoms, 6 steps) to 10 min (79 atoms, 12 steps) on 16 vCPUs, summing to 13 min.", "r²SCAN+rVV10 single point, 9 runs: from 19 s (80 atoms, 2×2×2 k-mesh) to 3.1 min (79 atoms, 2×2×2 k-mesh, spin-polarised) on 16 vCPUs, summing to 15 min.", "Together these used 7.7 vCPU-hours.", "Its runs, timed or not, include those on the perfect crystal, but not any shared ones behind its element's energy."]}}